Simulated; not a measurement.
{"formula": "GdPd", "space_group": "Cmcm", "property": "relaxed structure and ground state", "method": {"name": "r²SCAN+D3", "program": "dft", "in_general": "The crystal is relaxed with density functional theory in a plane-wave PAW code, using r²SCAN+D3, with spin. That is r²SCAN, a meta-GGA functional, with the D3(BJ) correction for dispersion forces. DFT starts from a learned potential's guess (PET-MAD or PET-OMat) where that lies near the starting structure, and from the starting structure too where the guess goes far. A few collinear magnetic orders are tried wherever a moment survives, and the relaxation keeps the starting symmetry unless such an order lowers it. All this is at 0 K, for perfectly ordered crystals, without zero-point energy, spin–orbit coupling or a Hubbard U. D3 adds an attraction between pairs of atoms, whose strength goes by their elements and their numbers of neighbours. It is used with Becke–Johnson damping and without its three-body term. D4 has one, but its pair terms differ too, since they depend on charges and have other fitted numbers. In the binding between layers, chains or molecules, that difference outweighed the triples in about half of 38 crystals that we compared. For some elements the pairs' strength can change abruptly with the number of neighbours, which put steps of up to 75 meV per atom in the energies of their measured crystals as we scaled the cells. Such steps turned up with Cr, Mn, Fe, Co, Ni, Ge, Mo, Tc, Ru, Pd, In, Sn, W, Re, Tl and Pb, though seldom with some of them."}, "notes": ["The dispersion term of r²SCAN+D3 can change abruptly with an atom's number of neighbours. As we scaled measured crystals' cells, this put steps of up to 2 meV per atom in the energies of some with Pd. We didn't check this crystal or its elements' references for such a step. One could make its cell and energy wrong."], "caution": "Some of these results are doubtful; see the notes after them.", "values": {"volume_Å3_per_atom": 22.36, "density_g_per_cm3": 9.79, "formation_energy_eV_per_atom": -0.844, "band_gap_eV": 0.0, "magnetic_order": "ferromagnetic", "net_spin_moment_μB_per_formula_unit": 7.42, "largest_atomic_spin_moment_μB": 7.13}, "structure": {"cell": {"a": 3.74, "b": 10.591, "c": 4.516}, "sites": [["Gd", "4c", 0, 0.1379, 0.25], ["Pd", "4c", 0, 0.4141, 0.25]], "relaxed_in": "r²SCAN+D3", "starting_structure": "a measured one from the Crystallography Open Database", "before_relaxation": {"space_group": "Cmcm", "cell": {"a": 3.736, "b": 10.55, "c": 4.548}, "sites": [["Gd", "4c", 0, 0.14, 0.25], ["Pd", "4c", 0, 0.415, 0.25]]}}, "measured": ["Measured at an unlisted temperature: a = 3.736 Å, b = 10.550 Å and c = 4.548 Å (Comptes Rendus Hebdomadaires des Seances de l'Academie des Sciences, Serie B 266, 1483, 1968; COD 1522695). The relaxed volume is 0.2% smaller. In the measured cell, the relaxed fractional coordinates put every atom within 0.03 Å of its measured place."], "notes_on_the_results": {"notes": ["Relaxed GdPd: space group Cmcm, 4 atoms in the primitive cell, 22.36 Å³ per atom, 9.79 g/cm³", "Neighbours: Gd has 7 Pd (1 at 2.92, 4 at 2.98 and 2 at 3.02 Å) and 8 Gd (2 at 3.69, 2 at 3.74 and 4 at 3.77 Å). Pd has 2 Pd at 2.90 Å and 7 Gd (1 at 2.92, 4 at 2.98 and 2 at 3.02 Å).", "Formation energy: −0.844 eV per atom, from ferromagnetic hcp Gd (space group P6_3/mmc) and fcc Pd (space group Fm-3m, ferromagnetic in r²SCAN+D3, unlike the real metal; the moments lower it by about 10 meV per atom).", "Magnetism: undecided, since the lowest states are too close to rank with confidence. One has opposed spins and no net moment, and the results here are for another, which is ferromagnetic, with a net moment of 7.42 μB per formula unit (μ₀M = 1.934 T). The moments within atomic spheres, whose radii are about 0.4 of each atom's shortest bond and so grow with it, are Gd 7.13 μB.", "This is the lowest state found from nine collinear starts. On the structure relaxed from parallel spins, rougher runs with fewer k-points give the states these energies in meV per Gd, by the share of Gd–Gd pairs that are opposed: all at 3.68 Å, all at 3.75 Å and half at 3.77 Å, −2.0; parallel, 0; half at 3.68 Å, all at 3.75 Å and half at 3.77 Å, +0.2; half at 3.68 Å, none at 3.75 Å and half at 3.77 Å, +3.9. With each relaxed and with the full k-points, the best other state lies 1.2 meV per Gd higher. The list leaves out further states, from +5.8 up.", "Band gap (r²SCAN+D3): none, so it is a metal. The density of states at the Fermi level, averaged over about 0.1 eV, is 0.66 per eV per atom. Its spin polarisation is 1%, in favour of the majority spin."]}, "run_times": {"this_calculation": ["r²SCAN+D3 single point, 10 runs (spin-polarised): from 6 s (4 atoms, 120 k-points) to 17 s (8 atoms, 192 k-points, light settings) on 4 vCPUs (AMD EPYC), summing to 2.2 min.", "r²SCAN+D3 single point, 2 runs (8 atoms, spin-polarised): 10 s (192 k-points, light settings) and 38 s (1,280 k-points) on 16 vCPUs (AMD EPYC).", "r²SCAN+D3 relaxation, 4 runs (spin-polarised, 5 steps): from 9 s (4 atoms, 420 k-points) to 38 s (8 atoms, 1,280 k-points) on 16 vCPUs (AMD EPYC), summing to 96 s.", "r²SCAN+D3 single point with band energies (4 atoms, 2,560 k-points, bands at 406 k-points, spin-polarised): 19 s on 16 vCPUs (AMD EPYC).", "s-dftd3, D3 dispersion energies at several volumes (4 atoms): 1 s on 4 vCPUs (AMD EPYC).", "Together these used 52 vCPU-minutes."]}}